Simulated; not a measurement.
{"formula": "Cu3Al", "space_group": "Pmmn", "property": "relaxed structure and formation energy", "method": {"name": "r²SCAN", "program": "dft", "known_error": "On alloys and other crystals with few anions or none in our tests, it missed measured formation enthalpies by 0.05 eV per atom and volumes by 1.5% on average."}, "notes": ["A learned potential took the relaxation's first steps, and DFT finished it. No distortion of lower symmetry was looked for, except any that an order of spins or orbitals brings, so the crystal may be unstable against one.", "The hull is built from a list of measured and predicted phases of these elements, in the same method. Most of those were relaxed by a learned potential and then loosely by DFT, which in a few left the potential's cell as it was.", "In our tests the cohesive energies of 22 transition metals missed by 0.4 eV per atom on average, and a compound carries its elements' errors in proportion.", "The states at the Fermi level are averaged over about 0.1 eV.", "A label such as Cu1 counts that element's sites, in the structure's order.", "The formation energy is relative to fcc Cu and fcc Al."], "structure": {"origin_choice": 2, "cell": {"a": 4.191, "b": 5.131, "c": 4.48}, "sites": [["Cu", "2a", 0.25, 0.25, 0.1666], ["Cu", "4e", 0.25, 0.0009, 0.6633], ["Al", "2b", 0.25, 0.75, 0.1639]], "relaxed_in": "r²SCAN", "before_relaxation": {"source": "a calculated one from the Materials Project", "space_group": "Pmmn", "origin_choice": 2, "cell": {"a": 4.173, "b": 5.107, "c": 4.512}, "sites": [["Cu", "2a", 0.25, 0.25, 0.1627], ["Cu", "4e", 0.25, 0.0009, 0.6601], ["Al", "2b", 0.25, 0.75, 0.1611]]}}, "values": {"formation_energy_eV_per_atom": -0.2, "energy_above_hull_meV_per_atom": 0, "cohesive_energy_eV_per_atom": 4.02, "band_gap_eV": 0.0, "states_at_fermi_level_per_eV_per_atom": 0.32, "unenhanced_sommerfeld_coefficient_mJ_per_K2_per_mol_of_atoms": 0.75, "density_g_per_cm3": 7.5, "volume_Å3_per_atom": 12.04, "magnetic_order": "none", "dimensions_of_bonding": 3, "is_polar": false, "nearest_neighbours_Å": {"Cu–Cu": 2.56, "Cu–Al": 2.57}, "neighbours": {"Cu1": "4 Al at 2.57 Å and 8 Cu (6 at 2.57 and 2 at 2.59 Å) [anticuboctahedron]", "Cu2": "8 Cu (3 at 2.56, 4 at 2.57 and 1 at 2.59 Å) and 4 Al (2 at 2.57, 1 at 2.58 and 1 at 2.59 Å) [anticuboctahedron]", "Al": "12 Cu (8 at 2.57, 2 at 2.58 and 2 at 2.59 Å) [anticuboctahedron]"}, "shortest_distances_of_other_pairs_Å": {"Al–Al": 3.62}, "lowest_mixture_of_other_formulas": [{"formula": "Cu10Al3", "space_group": "P6_3/m", "share_of_atoms": 0.75, "formation_energy_eV_per_atom": -0.188, "structure_is_by_analogy": true}, {"formula": "Cu9Al4", "space_group": "P-43m", "share_of_atoms": 0.25, "formation_energy_eV_per_atom": -0.23, "structure_is_from": "the Materials Project"}], "energy_above_that_mixture_meV_per_atom": -2}, "measured": ["Measured on Cu3Al (phase not stated): formation enthalpy -16.8 kcal/mol (298 K)."], "notes_on_the_results": {"notes": ["Another structure of this formula, one from the Materials Project in space group P6_3/mmc, lies 1 meV per atom above the crystal, which counts as a tie, and has nearly the same volume.", "The relaxed crystal is itself among the listed phases, one from the Materials Project, and the Materials Project or the COD lists a sample in its space group.", "No lower state came from starting with parallel spins."]}, "run_times": {"relaxation_and_ground_state": ["r²SCAN single point, 5 runs (8 atoms): from 11 s (336 k-points, light settings) to 48 s (336 k-points, spin-polarised, light settings) on 4 vCPUs (Intel Xeon), summing to 2.3 min.", "r²SCAN relaxation (8 atoms, 360 k-points, 6 steps): 32 s on 16 vCPUs (Intel Xeon).", "r²SCAN single point with band energies (8 atoms, 480 k-points, bands at 360 k-points): 18 s on 16 vCPUs (Intel Xeon).", "Together these used 22 vCPU-minutes."]}}